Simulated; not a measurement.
{"formula": "Ca4P6O19", "space_group": "P-1", "property": "point defect", "of": {"defect": "Cl on O's site", "site": ["O", "2i", 0.1792, 0.9681, 0.4417]}, "method": {"name": "r²SCAN supercell at one k-point, searched from several starting structures in PBEsol, corrected for its size, and set against HSE06's band edges", "program": "VASP 6.6.1, with our DFT code for the band edges and the permittivity, and pydefect 0.10.1 for the correction"}, "notes": ["Charges from +1 to −1 were calculated, in a supercell of 116 atoms whose images lie 11.3 Å apart. There, at one mean-value k-point, away from Γ, VASP relaxed 13 defect structures with PBEsol, and then, with r²SCAN, the best at each charge that the defect held. A relaxation stops, often at its first step in the second functional, once it is predicted to gain under 4 meV more in the first or 8 meV in the second, and that gain is counted. One that runs out of steps may have up to 50 meV left. The size correction (after Kumagai and Oba) uses a static permittivity of 6.1 to 10.7 by axis. Of three sites it is on the one that is lowest at a charge of +1, by 0.45 and 1.55 eV in PBEsol. Its other charges were started only there, and on another site its levels may differ. Of the 19 sites that O has, only three were calculated.", "The remaining notes are on the crystal's structure and ground state.", "The gap in r²SCAN is typically 20 to 30% too narrow, by our tests."], "caution": "Some of these results are doubtful; see the notes after them.", "structure": {"cell": {"a": 6.872, "b": 9.173, "c": 12.82, "alpha": 109.59, "beta": 99.91, "gamma": 91.63}, "sites": [["Ca", "2i", 0.0264, 0.1837, 0.1478], ["Ca", "2i", 0.0986, 0.6484, 0.3338], ["Ca", "2i", 0.1878, 0.0094, 0.6348], ["Ca", "2i", 0.3537, 0.8716, 0.1223], ["P", "2i", 0.125, 0.1875, 0.88], ["P", "2i", 0.2049, 0.6307, 0.6212], ["P", "2i", 0.2728, 0.0526, 0.3754], ["P", "2i", 0.2857, 0.4621, 0.0923], ["P", "2i", 0.3733, 0.3314, 0.5833], ["P", "2i", 0.465, 0.759, 0.8496], ["O", "2i", 0.0023, 0.1172, 0.9436], ["O", "2i", 0.0061, 0.7753, 0.2126], ["O", "2i", 0.0496, 0.5941, 0.6795], ["O", "2i", 0.1113, 0.0958, 0.2973], ["O", "2i", 0.1286, 0.4324, 0.1523], ["O", "2i", 0.1601, 0.7245, 0.5462], ["O", "2i", 0.1792, 0.9681, 0.4417], ["O", "2i", 0.2197, 0.2677, 0.6307], ["O", "2i", 0.2404, 0.35, 0.9652], ["O", "2i", 0.2891, 0.0892, 0.8369], ["O", "2i", 0.2887, 0.477, 0.5504], ["O", "2i", 0.3066, 0.8138, 0.9163], ["O", "2i", 0.3355, 0.6204, 0.0943], ["O", "2i", 0.3502, 0.1336, 0.1202], ["O", "2i", 0.3892, 0.2156, 0.4635], ["O", "2i", 0.3902, 0.7255, 0.7181], ["O", "2i", 0.4241, 0.6185, 0.3492], ["O", "2i", 0.4378, 0.9725, 0.3201], ["O", "2i", 0.4901, 0.4047, 0.1422]], "relaxed_in": "r²SCAN", "starting_structure": "a calculated one from the Materials Project"}, "values": {"host_band_gap_eV": 7.43, "stable_charges": [1, -1], "transition_levels": [{"charges": "+1/-1", "above_valence_band_eV": 4.62, "below_conduction_band_eV": 2.82}], "formation_energy_with_fermi_level_at_valence_band_top_eV": {"+1": -1.83, "0": 3.36, "-1": 7.4}, "formation_energy_with_fermi_level_in_mid_gap_eV": 1.89, "growth_for_these_energies": {"favours_the_defect": "most", "chemical_potentials_from_elements_at_0_K_eV": {"Cl": -1.43, "O": -3.19}, "in_equilibrium_with": ["elemental P", "solid Ca₂P₂O₇", "solid CaP₂O₆", "solid CaCl₂ from the Materials Project"]}}, "ground_state": {"method": "r²SCAN", "program": "our DFT code", "energy_above_hull_meV_per_atom": 1, "magnetic_order": "none"}, "notes_on_the_results": {"notes": ["Aligned by the mean electrostatic potential, HSE06's valence-band top lies 0.83 eV below r²SCAN's, and its conduction-band bottom 0.35 eV above r²SCAN's, whose gap is 6.26 eV with the supercell's settings. Unless it is said below, a deep level stays put while those edges move, so its depth changes by that edge's shift.", "The level (+1/−1) takes more than one electron at once (negative U), and there the charge 0 lies 0.57 eV higher.", "At a charge of +1, it has 1 P at 2.05 Å and 2 Ca at 2.68 to 2.86 Å, where O had 1 P at 1.53 Å and 2 Ca at 2.37 to 2.78 Å, and lies 0.5 Å off the site. At a charge of −1, it has 3 Ca at 2.56 to 2.77 Å and 5 O at 2.79 to 3.02 Å, where O had 1 P at 1.53 Å, 3 Ca at 2.37 to 2.78 Å and 5 O at 2.49 to 2.98 Å (of which 1 P is now 3.17 Å away), and lies 0.5 Å off the site, and one P atom has moved 1.4 Å away from the defect's site.", "Cl₂ and O₂ are taken as no richer than at 1000 K and 1 bar, and all else is at 0 K. With the Fermi level less than 1.83 eV above the valence-band top, or less than 0.03 eV below the conduction-band bottom, its energy is below zero, so it would form until it had pushed the Fermi level back.", "Only the nearest neighbours are listed, so longer bonds may be left out. HSE06 often makes so wide a gap too narrow, by a few tenths of an eV or, in the widest, by over 2 eV, so levels may lie further from one edge or both than is given, and one just inside the true gap may be missed. The edges' error also passes into the formation energies of charged states, and of those with a shallow or localised carrier."], "on_the_method": {"known_error": "Twenty donors' levels were 0.15 eV from measured ones on average, but the seven deeper than 0.1 eV were 0.4 off and the worst 1.4; formation energies were 0.5 eV off for Schottky and Frenkel pairs, nearly all in halides, and a like calculation of neutral oxygen vacancies was 0.8 eV off."}}, "run_times": {"this_property": ["Our DFT code, r²SCAN single point (58 atoms, 18 k-points): 13 s on 16 vCPUs (AMD EPYC).", "Our DFT code, HSE06 single point with band energies (58 atoms, 12 k-points, bands at 1 k-point): 4.4 min on 32 vCPUs (AMD EPYC).", "Our DFT code, r²SCAN single point with band energies (58 atoms, 36 k-points, bands at 4 k-points): 26 s on 16 vCPUs (AMD EPYC).", "Our DFT code, r²SCAN DFPT Γ-point phonons, permittivity and Born charges with their ground state (58 atoms, 18 k-points, further k-points of its own for the field's response): 5.6 min on 16 vCPUs (AMD EPYC).", "pydefect, finite-size charge corrections, 12 runs: 2 to 3 s each on 4 vCPUs (AMD EPYC), summing to 29 s.", "Its runs, timed or not, include those on the perfect crystal, and any on an element, but not those behind its hull of competing phases."]}}